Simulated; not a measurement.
{"material": "amorphous B₄₈Al₂₉P₁₄Si₉ oxide", "nominal_atomic_percent": {"Al": 10.8, "B": 17.88, "O": 62.76, "P": 5.21, "Si": 3.35}, "how_its_cells_were_made": "The learned potential PET-MAD-S 1.6 cooled 6 melts of about 100 atoms (starting temperature 3400 to 4000 K) at 94 to 110 K/ps, with its pressure corrected to DFT's, to 45% of their starting temperature, and then to 300 K in a few ps. VASP, in r²SCAN+rVV10 without spin, then relaxed each glass's atoms and volume at 0 K. Springs kept the hot anions from pairing. So fast a quench leaves more disorder than a real glass has, and the composition may really crystallise or unmix.", "cell": "Number 6 of 6. One cell's values scatter about the glass's.", "atoms_in_the_cell": {"Al": 11, "B": 18, "O": 62, "P": 5, "Si": 3}, "structure": {"method": "A learned potential's quench, last relaxed in r²SCAN+rVV10 by our DFT code.", "cubic_cell_side_angstrom": 10.733, "positions_angstrom": {"Al": [[10.25, 5.39, 6.63], [6.8, 0.1, 0.68], [10.54, 9.63, 1.75], [1.44, 9.53, 6.26], [3.51, 8.95, 4.08], [9.82, 3.64, 4.33], [10.02, 8.32, 4.54], [1.37, 5.55, 8.59], [8.84, 6.15, 9.27], [0.26, 2.16, 6.62], [6.62, 3.12, 1.38]], "B": [[2.57, 6.08, 1.44], [8.68, 1.41, 8.22], [2.95, 9.9, 8.46], [7.84, 5.7, 5.46], [1.26, 4.16, 2.34], [4.72, 2.2, 5.87], [4.97, 2.79, 3.6], [4.74, 8.18, 8.15], [0.41, 2.53, 0.59], [6.68, 1.58, 6.91], [8.82, 1.96, 0.08], [4.38, 4.43, 5.27], [8.03, 1.55, 4.86], [1.27, 6.85, 6.09], [1.4, 7.67, 2.64], [8.11, 5.12, 2.98], [2.02, 0.73, 4.62], [8.66, 6.61, 1.14]], "O": [[9.85, 2.37, 0.9], [6.79, 10.05, 2.21], [1.41, 5.67, 6.83], [9.07, 2.14, 4.21], [10.66, 9.54, 5.52], [3.12, 10.29, 9.77], [8.48, 4.97, 4.37], [1.23, 1.41, 5.42], [4.86, 8.21, 4.81], [5.42, 7.41, 7.28], [6.1, 4.01, 10.72], [7.8, 9.94, 10.24], [7.14, 5.74, 9.26], [4.18, 3.43, 6.18], [3.38, 2.15, 9.48], [2.58, 10.24, 5.01], [4.0, 9.24, 7.81], [2.37, 7.75, 3.53], [5.41, 0.63, 10.55], [4.72, 7.76, 9.55], [3.71, 9.96, 2.62], [10.32, 5.57, 8.46], [0.13, 8.22, 2.85], [7.58, 0.31, 4.51], [8.45, 6.3, 2.45], [9.02, 1.86, 9.5], [4.63, 5.29, 9.23], [4.8, 4.12, 3.99], [1.82, 10.19, 7.81], [9.24, 5.83, 0.23], [8.86, 7.93, 9.12], [1.55, 2.5, 7.79], [2.39, 4.99, 2.2], [0.94, 1.97, 10.15], [0.33, 4.26, 3.29], [8.39, 8.61, 4.04], [6.67, 6.29, 5.18], [6.25, 3.64, 8.18], [10.43, 3.75, 5.99], [9.32, 10.51, 2.5], [8.21, 7.9, 0.83], [1.28, 3.21, 1.35], [1.93, 4.19, 9.52], [3.2, 1.16, 1.09], [7.35, 2.22, 5.87], [5.38, 2.47, 2.37], [7.66, 4.06, 2.36], [7.37, 1.08, 7.97], [2.26, 1.19, 3.33], [5.31, 1.42, 6.83], [4.22, 5.73, 5.65], [10.16, 9.24, 0.08], [3.74, 6.24, 0.65], [9.66, 1.36, 7.31], [0.01, 6.79, 5.43], [8.52, 5.76, 6.61], [2.53, 6.69, 9.23], [1.41, 10.31, 1.64], [1.62, 7.07, 1.4], [4.75, 1.8, 4.55], [2.07, 7.89, 6.24], [7.61, 1.74, 0.74]], "P": [[6.15, 4.57, 9.3], [2.66, 0.23, 2.17], [3.9, 6.49, 9.86], [1.96, 2.69, 9.21], [8.77, 8.78, 10.38]], "Si": [[3.88, 0.83, 10.36], [5.28, 6.97, 5.7], [7.99, 10.01, 3.32]]}}, "density": {"method": "The volume that VASP's r²SCAN+rVV10 gave after the learned potential's quench.", "known_error": "It was 4% from the measured density (root mean square) in 45 oxide glasses and dense films.", "g_per_cm3": 2.31}, "thermal_conductivity": {"method": "Calculated by the harmonic theory of Allen and Feldman, in r²SCAN+rVV10 without spin, by our plane-wave PAW DFT code. That relaxed the cell's atoms again at its volume, to 0.003 eV/Å, and found its force constants by perturbation theory, at 500 eV and Γ. They were interpolated to 4×4×4 wavevectors, with the long-ranged forces of the Born charges. A mode's diffusivity sums its couplings to the others by the heat flux, and we gave that sum's delta function a Gaussian's standard deviation of 1.8 meV, which is four spacings of the lower half of the modes. The modes have Bose–Einstein statistics, and the structure is frozen at every temperature. Anharmonicity, the long free paths of sound waves, any electrons' heat and a film's interfaces are left out.", "known_error": "It usually reads low, and it failed its check on films. For about 55 bulk oxide glasses at room temperature, it gave a median 0.8 of the measured value, and 0.65 to 1.1 for eight in ten. About a quarter of those were measured as diffusivities, which we multiplied by our own heat capacities. For 19 oxide and nitride films the median was 0.8 too, but that range was 0.5 to 1.6, and it predicted the changes between one laboratory's films no better than assuming none. In–Zn and In–Ga–Zn oxides read 0.45 to 0.75, and no oxide of Hf or Zr could be checked. Other temperatures are nearly unchecked, and the cold values can be much lower still, as Si₃N₄'s was at 100 K.", "cautions": ["Some of these results are doubtful; see the notes after them."], "at_300_k_w_per_m_k": 0.705, "along_x_y_and_z_at_300_k_w_per_m_k": [0.716, 0.595, 0.805], "by_temperature_w_per_m_k": {"100 K": 0.361, "150 K": 0.487, "200 K": 0.58, "250 K": 0.65, "300 K": 0.705, "400 K": 0.784, "500 K": 0.836, "600 K": 0.872}, "notes_on_the_results": {"cautions": ["In this cell, some interpolated modes away from Γ are imaginary, and are left out."]}}, "dielectric_response": {"method": "Perturbation theory in r²SCAN+rVV10 by our DFT code, on a shifted 2×2×2 mesh, with the ions' part from the harmonic modes at Γ. One soft mode can dominate that part in a cell.", "known_error": "These weren't themselves checked against measurements. In 356 oxide cells both constants were a median 2% above those of a method in VASP, whose static constant erred by about 25% against measured oxides. That one was 1.6 to 1.8 times too high for five of nine films with much La or Zr, and only 0.4 to 0.6 of the four highest measured constants, those of Nb₂O₅, SrTa₂O₆, LaLuO₃ and a bismuth borate.", "electronic_dielectric_constant": 2.31, "static_dielectric_constant": 5.09, "mean_born_charges_e": {"Al": 2.73, "B": 2.19, "O": -1.56, "P": 3.48, "Si": 3.3}}, "run_times": ["r²SCAN+rVV10 relaxation, perturbation theory with a field and Allen–Feldman sums in our DFT code (99 atoms): 385 s on 16 vCPUs (AMD EPYC)."]}